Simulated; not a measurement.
{"material": "amorphous SiO₂/largely crystalline HfO₂ with an oxide layer of 75% Na and 25% Ti", "family": "dipole layers between amorphous silica and largely crystalline hafnia", "design": {"dopant": "Ti", "codopant": "Na", "share": 75}, "added_cations_1e14_per_cm2": {"Na": 5.44, "Ti": 1.81}, "method": "Learned potentials made this structure. NEP89 quenched the two films, and PET-MAD relaxed them, and then, with every mass set to 25 u, melted the middle of the stack at 5000 K, held it at 3200 K for 4.5 ps, cooled it to 1400 K in 9 ps and then to 100 K, and relaxed it. r²SCAN at 500 eV (PAW, Γ point, dipole correction) then relaxed it for up to 12 steps, towards 0.12 eV/Å. Atoms tagged 0 stayed where the potentials put them, and those tagged 2 moved as one body. The undoped stacks' and crystalline oxides' values were calculated beforehand in the DFT code, with the same PAW files. A threshold shift is the vacuum step of a blank, which is the same stack with a layer of HfO₂, less this stack's.", "check_against_measurements": "This method missed its check: for six elements, differences between mean shifts were 0.32 V off, where 0.25 was allowed and predicting no change gives 0.44. That supports a large change's direction, and not its size. The other quantities are unchecked. No measured shift was compared for Na. Measured with Ti alone, in other stacks: about +0.25 V for 1 nm of its oxide (Maeng et al., Applied Physics Letters 96, 082905, 2010).", "limits": "There is no silicon channel, gate metal or fixed charge, and the layer was put at the interface by hand. The potentials have no explicit long-range electrostatics. PET-MAD's energies favour large dipoles more than r²SCAN's do, so it probably exaggerates differences between layers. The slab's free faces can set its gap. The melt's height is fixed by an assumed volume for each oxide, which the added thickness mostly repeats.", "note": "This is one small glass. Its step scatters from glass to glass by 0.6 to 1.2 V, depending on the layer, so only the mean of many is a prediction. A state's shares are as the DFT code divides it among the atoms, and another division would give other shares.", "zero_of_the_shifts": "The blank only adds HfO₂ to HfO₂, which should shift nothing, yet its vacuum step lies 0.26 ± 0.05 V from that of the stack with no layer, for an unknown cause. So the zero of these shifts is unsure by about that much, and those from the blank were mostly more negative than the measured ones.", "threshold_shift_of_all_cells_V": {"mean": -1.309, "standard_error": 0.075, "cells": 128, "mean_from_the_stack_with_no_layer": -1.045}, "r2SCAN": {"vacuum_step_hafnia_less_silica_eV": -1.063, "slab_gap_eV": 3.419, "highest_filled_state_shares": {"Si": 0.05, "O": 0.94, "Hf": 0.0, "Na": 0.02, "Ti": 0.0}, "lowest_empty_state_shares": {"Si": 0.01, "O": 0.22, "Hf": 0.04, "Na": 0.0, "Ti": 0.72}, "threshold_shift_V": -0.854, "largest_force_left_eV_per_angstrom": 0.106, "dopants": {"Na": {"effective_coordination_number": 3.84, "oxygen_bond_angstrom": 2.333, "share_of_its_oxygens_on_Si": 0.63, "share_of_its_oxygens_on_Hf": 0.42}, "Ti": {"effective_coordination_number": 3.91, "oxygen_bond_angstrom": 1.839, "share_of_its_oxygens_on_Si": 0.56, "share_of_its_oxygens_on_Hf": 0.33}}, "Si_O_Si_bridges": 43, "oxygens_on_one_Si": 10, "O_O_bonds": 0}, "structure_from_the_learned_potentials": {"cell_angstrom": [10.5, 10.5, 28.0], "elements": "Si Si O O Si O Si O O O O O Si O O O Si O O O O Si O O Si O O O O O Si O O O O O O Si O O Si O O O Si O O O O O O Si O Si O O O Si O Si Si O Si Si Si Si Si O Si O Si O O O O Hf O Hf O O Hf O O Hf Hf Hf O Hf Hf O Hf O O O O O O O O Hf Hf O O O Hf Hf O Hf O O O O O Hf O O Hf Hf O O O Hf O O O O O Hf O O O Hf Hf O O O O Hf Hf Hf O O O O O Na Na Na Ti Na O Na O O O Na O Ti O", "tags": "111011001010100101001111001110011000111011100111001000000111101000000110222122221111121121111222212122212212221121122211112111211122212211212121111111111111111", "positions_angstrom": [[1.307, 8.735, 12.714], [1.107, 4.553, 11.422], [9.472, 7.955, 9.731], [8.092, 8.083, 7.605], [0.229, 2.767, 8.935], [0.076, 7.864, 12.133], [3.524, 4.917, 7.63], [3.116, 3.634, 6.686], [2.738, 1.014, 10.228], [4.098, 6.416, 5.139], [2.375, 3.68, 12.008], [0.769, 2.7, 5.709], [10.018, 0.787, 13.282], [2.774, 8.664, 6.108], [2.64, 6.227, 7.271], [7.548, 1.332, 9.609], [5.498, 5.743, 5.771], [0.537, 3.912, 10.029], [1.29, 6.825, 5.183], [4.812, 10.078, 5.702], [2.521, 8.896, 11.628], [3.39, 5.855, 10.455], [1.854, 8.082, 14.083], [4.739, 9.87, 10.412], [6.309, 0.128, 5.897], [5.06, 5.32, 7.277], [3.901, 7.331, 10.053], [1.835, 5.941, 10.964], [3.459, 4.773, 9.239], [6.863, 2.955, 7.34], [2.055, 2.389, 6.666], [5.078, 1.74, 9.032], [0.368, 2.196, 13.399], [10.346, 6.828, 7.524], [1.585, 2.335, 8.224], [8.13, 5.674, 8.618], [8.888, 1.142, 12.037], [8.711, 1.847, 10.587], [4.457, 3.17, 13.512], [6.619, 6.899, 5.715], [10.206, 3.63, 13.913], [10.115, 1.53, 9.798], [9.332, 5.809, 10.947], [3.594, 10.123, 8.138], [2.75, 7.057, 5.878], [8.404, 3.459, 10.537], [6.729, 5.42, 10.899], [9.419, 0.338, 14.658], [6.418, 1.572, 5.137], [9.166, 7.465, 5.283], [8.633, 3.613, 14.14], [3.431, 10.082, 6.531], [10.021, 4.987, 5.772], [7.791, 7.989, 5.997], [2.642, 0.963, 6.167], [6.151, 4.342, 5.163], [6.517, 0.387, 7.482], [4.065, 8.586, 11.121], [0.716, 10.274, 12.728], [4.018, 0.533, 9.47], [3.611, 4.35, 12.901], [9.66, 3.036, 7.693], [8.105, 5.037, 10.198], [9.029, 7.041, 8.444], [10.364, 6.546, 5.913], [6.956, 3.012, 5.707], [6.589, 1.735, 8.367], [8.534, 3.008, 5.31], [9.867, 3.431, 6.118], [0.158, 4.667, 12.724], [9.302, 7.41, 11.276], [7.341, 9.453, 5.444], [5.928, 7.409, 22.856], [8.32, 9.158, 20.849], [3.12, 0.408, 22.804], [5.501, 3.904, 17.651], [5.599, 2.159, 21.045], [9.737, 0.405, 21.334], [5.927, 0.409, 22.857], [3.071, 9.16, 20.847], [8.005, 9.107, 18.707], [9.611, 5.702, 17.207], [4.15, 2.2, 17.201], [2.763, 2.185, 18.685], [0.102, 3.748, 17.265], [7.072, 9.158, 22.434], [9.447, 3.865, 19.109], [8.059, 2.152, 18.762], [4.486, 7.409, 21.33], [4.165, 3.877, 19.226], [0.235, 7.503, 17.574], [6.911, 0.399, 19.041], [9.441, 7.384, 19.199], [5.599, 5.658, 21.044], [3.07, 2.16, 20.847], [0.678, 0.405, 22.86], [3.07, 5.662, 20.848], [1.686, 4.071, 18.518], [8.368, 3.91, 22.808], [8.106, 5.653, 18.685], [1.823, 5.656, 22.435], [5.927, 3.91, 22.858], [0.348, 9.157, 21.047], [6.519, 5.979, 13.697], [7.073, 5.658, 22.435], [1.823, 2.156, 22.434], [1.814, 6.416, 16.674], [7.072, 2.158, 22.435], [0.678, 3.907, 22.863], [3.118, 3.908, 22.803], [6.934, 7.364, 18.826], [4.204, 7.424, 19.081], [8.32, 2.16, 20.85], [5.376, 7.476, 17.339], [1.636, 0.436, 18.99], [3.12, 7.409, 22.806], [9.736, 7.406, 21.335], [4.487, 3.91, 21.33], [4.172, 0.501, 19.218], [4.243, 5.5, 17.281], [6.747, 5.526, 17.082], [2.86, 5.737, 18.689], [0.348, 5.657, 21.048], [6.92, 3.9, 19.06], [9.412, 9.101, 17.262], [0.469, 3.996, 15.316], [0.347, 2.157, 21.05], [5.453, 0.414, 17.65], [6.64, 2.141, 17.161], [1.384, 2.026, 17.086], [0.68, 7.406, 22.859], [1.824, 9.155, 22.434], [9.736, 3.906, 21.336], [4.154, 9.318, 17.322], [8.369, 7.409, 22.809], [8.369, 0.407, 22.807], [1.384, 9.209, 17.176], [2.764, 9.201, 18.737], [4.487, 0.41, 21.332], [0.179, 0.363, 17.508], [5.598, 9.159, 21.044], [9.456, 0.423, 19.153], [8.32, 5.661, 20.85], [4.4, 7.419, 15.532], [1.633, 7.406, 19.037], [1.049, 10.112, 9.863], [6.674, 3.779, 12.922], [8.097, 5.611, 15.173], [6.322, 6.766, 12.228], [7.989, 1.82, 15.341], [9.359, 2.106, 17.182], [2.767, 3.032, 15.333], [2.991, 5.298, 14.095], [4.979, 8.067, 12.324], [6.601, 9.228, 17.137], [2.597, 1.454, 12.314], [7.907, 7.777, 11.956], [2.81, 6.826, 15.099], [4.281, 5.363, 11.761]]}, "structure_after_r2SCAN": {"cell_angstrom": [10.5, 10.5, 28.0], "elements": "Si Si O O Si O Si O O O O O Si O O O Si O O O O Si O O Si O O O O O Si O O O O O O Si O O Si O O O Si O O O O O O Si O Si O O O Si O Si Si O Si Si Si Si Si O Si O Si O O O O Hf O Hf O O Hf O O Hf Hf Hf O Hf Hf O Hf O O O O O O O O Hf Hf O O O Hf Hf O Hf O O O O O Hf O O Hf Hf O O O Hf O O O O O Hf O O O Hf Hf O O O O Hf Hf Hf O O O O O Na Na Na Ti Na O Na O O O Na O Ti O", "tags": "111011001010100101001111001110011000111011100111001000000111101000000110222122221111121121111222212122212212221121122211112111211122212211212121111111111111111", "positions_angstrom": [[1.144, 8.82, 12.72], [1.044, 4.654, 11.27], [9.405, 8.002, 9.706], [8.092, 8.083, 7.605], [0.226, 2.802, 8.913], [-0.167, 8.121, 12.083], [3.524, 4.917, 7.63], [3.116, 3.634, 6.686], [2.698, 1.079, 10.184], [4.098, 6.416, 5.139], [2.297, 3.753, 11.815], [0.769, 2.7, 5.709], [10.014, 0.984, 13.358], [2.774, 8.664, 6.108], [2.64, 6.227, 7.271], [7.561, 1.366, 9.62], [5.498, 5.743, 5.771], [0.452, 4.065, 9.875], [1.29, 6.825, 5.183], [4.812, 10.078, 5.702], [2.357, 8.992, 11.617], [3.294, 5.968, 10.38], [1.582, 7.988, 14.001], [4.655, 9.94, 10.459], [6.309, 0.128, 5.897], [5.06, 5.32, 7.277], [3.8, 7.452, 10.01], [1.733, 6.068, 10.845], [3.434, 4.819, 9.237], [6.863, 2.955, 7.34], [2.055, 2.389, 6.666], [5.077, 1.749, 9.029], [0.303, 2.418, 13.434], [10.346, 6.828, 7.524], [1.585, 2.335, 8.224], [8.13, 5.674, 8.618], [8.885, 1.205, 12.094], [8.693, 1.917, 10.625], [4.374, 3.189, 13.276], [6.619, 6.899, 5.715], [9.947, 3.842, 13.696], [10.12, 1.628, 9.868], [9.148, 5.919, 10.985], [3.594, 10.123, 8.138], [2.75, 7.057, 5.878], [8.335, 3.517, 10.583], [6.569, 5.441, 10.765], [9.436, 0.687, 14.819], [6.418, 1.572, 5.137], [9.166, 7.465, 5.283], [8.374, 3.671, 13.716], [3.431, 10.082, 6.531], [10.021, 4.987, 5.772], [7.791, 7.989, 5.997], [2.642, 0.963, 6.167], [6.151, 4.342, 5.163], [6.517, 0.387, 7.482], [3.912, 8.674, 11.128], [0.669, 10.398, 12.915], [3.981, 0.57, 9.453], [3.502, 4.397, 12.767], [9.66, 3.036, 7.693], [8.007, 5.086, 10.188], [9.029, 7.041, 8.444], [10.364, 6.546, 5.913], [6.956, 3.012, 5.707], [6.589, 1.735, 8.367], [8.534, 3.008, 5.31], [9.867, 3.431, 6.118], [0.068, 4.774, 12.524], [9.104, 7.526, 11.247], [7.341, 9.453, 5.444], [5.287, 7.801, 22.461], [7.679, 9.55, 20.454], [2.48, 0.8, 22.409], [4.856, 4.271, 17.208], [4.958, 2.551, 20.65], [9.096, 0.797, 20.939], [5.286, 0.802, 22.461], [2.43, 9.552, 20.452], [7.434, 9.551, 18.326], [8.957, 6.07, 16.87], [3.514, 2.538, 16.821], [2.124, 2.532, 18.317], [-0.48, 4.146, 17.016], [6.431, 9.55, 22.039], [8.812, 4.266, 18.772], [7.431, 2.551, 18.358], [3.845, 7.801, 20.934], [3.59, 4.298, 18.813], [-0.366, 7.864, 17.224], [6.273, 0.818, 18.656], [8.832, 7.782, 18.827], [4.958, 6.05, 20.649], [2.429, 2.552, 20.452], [0.038, 0.798, 22.465], [2.429, 6.054, 20.452], [1.059, 4.402, 18.314], [7.728, 4.302, 22.413], [7.451, 6.061, 18.326], [1.183, 6.048, 22.039], [5.287, 4.302, 22.463], [-0.292, 9.55, 20.651], [6.224, 5.94, 13.523], [6.432, 6.05, 22.04], [1.182, 2.549, 22.039], [1.186, 6.663, 16.47], [6.432, 2.55, 22.04], [0.037, 4.299, 22.467], [2.478, 4.301, 22.408], [6.351, 7.814, 18.498], [3.612, 7.718, 18.631], [7.679, 2.552, 20.455], [4.882, 7.953, 16.994], [1.021, 0.791, 18.541], [2.479, 7.801, 22.41], [9.095, 7.798, 20.94], [3.846, 4.302, 20.935], [3.548, 0.878, 18.835], [3.412, 5.651, 16.672], [6.026, 6.002, 16.767], [2.23, 6.096, 18.282], [-0.293, 6.049, 20.653], [6.302, 4.29, 18.618], [8.786, 9.43, 16.856], [-0.036, 4.474, 15.089], [-0.294, 2.549, 20.654], [4.822, 0.828, 17.269], [6.021, 2.53, 16.727], [0.756, 2.435, 16.734], [0.039, 7.799, 22.464], [1.184, 9.548, 22.038], [9.095, 4.298, 20.94], [3.558, 9.707, 16.928], [7.728, 7.801, 22.414], [7.728, 0.799, 22.412], [0.772, 9.547, 16.762], [2.13, 9.585, 18.328], [3.846, 0.802, 20.936], [-0.461, 0.716, 16.95], [4.957, 9.552, 20.649], [8.824, 0.803, 18.694], [7.679, 6.053, 20.454], [4.018, 7.64, 15.206], [1.023, 7.81, 18.698], [1.001, 10.169, 9.87], [6.463, 3.81, 12.528], [7.776, 5.678, 14.944], [6.088, 6.792, 12.096], [7.497, 1.999, 14.942], [8.726, 2.574, 16.794], [2.102, 3.194, 15.042], [2.779, 5.233, 13.966], [4.8, 8.134, 12.333], [6.028, 9.657, 16.744], [2.828, 1.56, 12.259], [7.672, 7.851, 11.869], [2.537, 6.726, 15.046], [4.166, 5.493, 11.702]]}, "run_times": ["melt and quench of 2 cells with the learned potential PET-MAD, 64 runs (159 atoms): 2,550 to 6,234 s each on 4 vCPUs (AMD EPYC, Intel Xeon).", "r²SCAN relaxation, 128 runs (159 atoms): 99 to 938 s each on 16 vCPUs (AMD EPYC, Intel Xeon).", "HSE06 single point, 4 runs (159 atoms): 542 to 815 s each on 16 vCPUs (AMD EPYC, Intel Xeon)."]}